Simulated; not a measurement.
{"material": "amorphous SiO₂/largely crystalline HfO₂ with an oxide layer of 75% La and 25% Ac", "family": "dipole layers between amorphous silica and largely crystalline hafnia", "design": {"dopant": "Ac", "codopant": "La", "share": 75}, "added_cations_1e14_per_cm2": {"Ac": 1.81, "La": 5.44}, "method": "Learned potentials made this structure. NEP89 quenched the two films, and PET-MAD relaxed them, and then, with every mass set to 25 u, melted the middle of the stack at 5000 K, held it at 3200 K for 4.5 ps, cooled it to 1400 K in 9 ps and then to 100 K, and relaxed it. r²SCAN at 500 eV (PAW, Γ point, dipole correction) then relaxed it for up to 12 steps, towards 0.12 eV/Å. Atoms tagged 0 stayed where the potentials put them, and those tagged 2 moved as one body. The undoped stacks' and crystalline oxides' values were calculated beforehand in the DFT code, with the same PAW files. A threshold shift is the vacuum step of a blank, which is the same stack with a layer of HfO₂, less this stack's.", "check_against_measurements": "This method missed its check: for six elements, differences between mean shifts were 0.32 V off, where 0.25 was allowed and predicting no change gives 0.44. That supports a large change's direction, and not its size. The other quantities are unchecked. No measured shift was compared for Ac.", "limits": "There is no silicon channel, gate metal or fixed charge, and the layer was put at the interface by hand. The potentials have no explicit long-range electrostatics. PET-MAD's energies favour large dipoles more than r²SCAN's do, so it probably exaggerates differences between layers. The slab's free faces can set its gap. The melt's height is fixed by an assumed volume for each oxide, which the added thickness mostly repeats.", "note": "This is one small glass. Its step scatters from glass to glass by 0.6 to 1.2 V, depending on the layer, so only the mean of many is a prediction. A state's shares are as the DFT code divides it among the atoms, and another division would give other shares.", "zero_of_the_shifts": "The blank only adds HfO₂ to HfO₂, which should shift nothing, yet its vacuum step lies 0.26 ± 0.05 V from that of the stack with no layer, for an unknown cause. So the zero of these shifts is unsure by about that much, and those from the blank were mostly more negative than the measured ones.", "threshold_shift_of_all_cells_V": {"mean": -0.598, "standard_error": 0.068, "cells": 128, "mean_from_the_stack_with_no_layer": -0.333}, "r2SCAN": {"vacuum_step_hafnia_less_silica_eV": -2.193, "slab_gap_eV": 3.752, "highest_filled_state_shares": {"O": 0.93, "Si": 0.02, "Hf": 0.0, "Ac": 0.03, "La": 0.02}, "lowest_empty_state_shares": {"O": 0.39, "Si": 0.0, "Hf": 0.61, "Ac": 0.0, "La": 0.0}, "threshold_shift_V": 0.368, "largest_force_left_eV_per_angstrom": 0.772, "dopants": {"Ac": {"effective_coordination_number": 5.15, "oxygen_bond_angstrom": 2.531, "share_of_its_oxygens_on_Si": 0.55, "share_of_its_oxygens_on_Hf": 0.45}, "La": {"effective_coordination_number": 4.76, "oxygen_bond_angstrom": 2.379, "share_of_its_oxygens_on_Si": 0.65, "share_of_its_oxygens_on_Hf": 0.3}}, "Si_O_Si_bridges": 40, "oxygens_on_one_Si": 16, "O_O_bonds": 0}, "structure_from_the_learned_potentials": {"cell_angstrom": [10.5, 10.5, 30.0], "elements": "O Si O O O O O O Si Si O O O Si O O O Si O O Si O O O Si Si O Si Si Si Si O O O O O O Si Si O Si O Si O O O O O Si Si O O O Si O O O Si O O Si O Si O O Si Si O O O O O Hf O O O Hf O O O O O O O O O Hf O Hf O O O O O O O Hf O O O O O Hf O Hf O O O Hf O Hf Hf Hf O O O Hf O Hf Hf O O O Hf Hf O Hf O Hf O O Hf O O O Hf O Hf Hf Hf O Hf O O Ac O La La O O O O O O O La O La La O O O Ac La", "tags": "11000011000111110101000110110001100010001001010111000100100101010110100021211122221122221212212211122111121222221212111121122122212211111212211111111111111111111111", "positions_angstrom": [[6.34, 5.899, 12.709], [0.724, 1.202, 9.511], [7.84, 9.416, 5.914], [8.157, 5.403, 7.704], [1.144, 0.239, 6.161], [3.814, 4.537, 5.902], [5.505, 9.97, 14.078], [6.715, 0.993, 10.115], [5.002, 1.686, 6.437], [2.759, 5.348, 6.864], [5.724, 2.92, 5.691], [3.271, 2.137, 11.112], [4.272, 0.13, 9.688], [3.217, 0.547, 10.824], [5.414, 5.742, 10.199], [1.644, 6.058, 12.384], [7.448, 3.324, 9.212], [5.622, 6.718, 11.521], [1.737, 1.59, 8.283], [3.48, 10.244, 12.241], [8.158, 5.497, 6.076], [0.932, 2.723, 5.963], [3.029, 6.828, 6.283], [9.321, 4.949, 10.074], [8.292, 2.54, 13.426], [9.995, 9.21, 8.967], [9.938, 8.687, 10.506], [2.347, 6.25, 15.531], [6.322, 9.556, 6.48], [4.019, 7.942, 6.898], [8.679, 4.283, 8.754], [3.621, 4.285, 12.502], [8.331, 0.962, 13.841], [1.177, 5.092, 6.763], [6.14, 9.698, 8.098], [0.122, 8.522, 5.918], [3.027, 0.415, 14.73], [4.744, 5.787, 8.76], [5.435, 4.437, 6.145], [9.903, 0.354, 9.016], [3.195, 5.834, 12.806], [5.652, 0.36, 5.82], [0.051, 3.935, 6.541], [4.02, 6.946, 11.959], [9.838, 3.474, 7.936], [5.659, 3.166, 11.183], [8.956, 8.503, 7.954], [1.688, 0.143, 10.447], [3.254, 0.684, 16.361], [7.018, 2.557, 10.56], [4.578, 7.365, 8.335], [5.369, 8.294, 6.066], [9.338, 4.465, 5.587], [4.226, 0.332, 13.627], [8.583, 6.984, 5.676], [2.973, 9.179, 6.808], [0.391, 2.399, 10.485], [1.333, 9.26, 6.765], [5.412, 1.902, 7.982], [6.335, 8.106, 11.243], [9.041, 8.372, 6.332], [4.664, 1.883, 13.272], [1.845, 1.586, 6.663], [9.608, 3.452, 13.741], [5.596, 4.886, 7.707], [4.342, 2.922, 12.058], [5.66, 0.54, 8.942], [3.397, 1.702, 6.254], [8.117, 2.606, 11.764], [3.217, 5.222, 8.447], [0.969, 8.95, 8.322], [6.674, 5.241, 5.447], [6.428, 7.799, 24.127], [3.177, 6.394, 16.929], [10.384, 6.061, 24.5], [1.214, 2.599, 20.472], [8.035, 9.379, 19.076], [7.76, 7.83, 14.618], [2.326, 9.557, 24.548], [5.131, 9.548, 24.497], [2.644, 4.302, 22.724], [10.425, 4.312, 22.537], [3.929, 9.519, 20.896], [6.934, 4.653, 19.363], [2.327, 6.051, 24.542], [7.9, 0.802, 22.736], [6.426, 0.8, 24.124], [7.572, 9.553, 24.554], [0.183, 4.414, 20.392], [10.431, 0.804, 22.54], [4.322, 6.073, 20.668], [10.376, 2.564, 24.491], [2.65, 0.802, 22.732], [1.436, 4.933, 15.464], [5.181, 7.794, 22.539], [7.903, 7.807, 22.743], [2.552, 9.568, 19.106], [8.137, 2.685, 17.147], [6.394, 9.807, 20.182], [5.174, 4.298, 22.531], [2.32, 2.556, 24.542], [3.966, 4.178, 18.868], [5.103, 0.812, 20.482], [3.832, 0.814, 19.002], [2.578, 2.509, 18.941], [10.433, 7.818, 22.548], [4.183, 8.019, 18.8], [7.897, 4.308, 22.731], [3.765, 6.051, 23.014], [7.568, 2.553, 24.542], [9.015, 6.057, 23.027], [1.177, 4.305, 24.12], [2.793, 6.026, 18.917], [5.18, 0.795, 22.536], [9.218, 9.425, 20.846], [5.13, 6.044, 24.492], [5.317, 7.955, 20.43], [6.345, 2.299, 19.987], [0.134, 7.72, 20.373], [8.011, 6.098, 18.319], [5.125, 2.552, 24.49], [8.892, 0.797, 19.067], [9.351, 7.824, 18.581], [1.182, 7.807, 24.13], [1.177, 0.806, 24.125], [1.572, 7.757, 18.821], [3.766, 9.552, 23.019], [7.572, 6.05, 24.551], [9.01, 2.557, 23.017], [6.993, 7.48, 19.496], [10.382, 9.565, 24.511], [3.761, 2.552, 23.013], [3.954, 2.575, 20.904], [7.088, 3.173, 14.318], [6.545, 6.405, 16.986], [8.097, 2.8, 19.127], [9.232, 2.655, 20.861], [6.422, 4.301, 24.119], [0.017, 0.778, 20.391], [9.019, 9.557, 23.031], [2.651, 7.804, 22.735], [5.254, 4.159, 20.355], [9.4, 4.399, 18.767], [9.372, 6.086, 20.862], [7.79, 9.239, 12.658], [1.186, 9.526, 20.642], [9.824, 8.023, 15.721], [7.122, 5.561, 14.785], [2.823, 9.753, 17.042], [1.481, 4.37, 18.541], [2.525, 2.038, 16.902], [1.283, 0.736, 18.825], [1.471, 7.558, 15.171], [3.549, 6.139, 14.381], [4.875, 0.71, 16.511], [6.944, 1.207, 15.844], [10.072, 8.787, 13.448], [0.104, 4.204, 11.683], [10.407, 3.854, 16.529], [1.455, 6.003, 20.563], [9.11, 5.826, 16.444], [7.264, 9.587, 17.228], [5.16, 8.413, 16.539], [1.168, 8.474, 12.103]]}, "structure_after_r2SCAN": {"cell_angstrom": [10.5, 10.5, 30.0], "elements": "O Si O O O O O O Si Si O O O Si O O O Si O O Si O O O Si Si O Si Si Si Si O O O O O O Si Si O Si O Si O O O O O Si Si O O O Si O O O Si O O Si O Si O O Si Si O O O O O Hf O O O Hf O O O O O O O O O Hf O Hf O O O O O O O Hf O O O O O Hf O Hf O O O Hf O Hf Hf Hf O O O Hf O Hf Hf O O O Hf Hf O Hf O Hf O O Hf O O O Hf O Hf Hf Hf O Hf O O Ac O La La O O O O O O O La O La La O O O Ac La", "tags": "11000011000111110101000110110001100010001001010111000100100101010110100021211122221122221212212211122111121222221212111121122122212211111212211111111111111111111111", "positions_angstrom": [[5.972, 6.085, 12.703], [0.698, 1.224, 9.49], [7.84, 9.416, 5.914], [8.157, 5.403, 7.704], [1.144, 0.239, 6.161], [3.814, 4.537, 5.902], [4.808, 10.043, 14.251], [6.681, 0.964, 10.107], [5.002, 1.686, 6.437], [2.759, 5.348, 6.864], [5.724, 2.92, 5.691], [3.262, 2.116, 10.917], [4.237, 0.06, 9.601], [3.155, 0.527, 10.682], [5.403, 5.777, 10.196], [1.51, 6.034, 12.133], [7.448, 3.324, 9.212], [5.439, 6.885, 11.428], [1.737, 1.59, 8.283], [3.328, 10.246, 12.117], [8.158, 5.497, 6.076], [0.932, 2.723, 5.963], [3.029, 6.828, 6.283], [9.294, 4.937, 10.086], [8.016, 2.537, 13.332], [9.995, 9.21, 8.967], [9.864, 8.7, 10.495], [1.954, 6.272, 15.061], [6.322, 9.556, 6.48], [4.019, 7.942, 6.898], [8.679, 4.283, 8.754], [3.5, 4.307, 12.231], [7.92, 0.976, 13.753], [1.177, 5.092, 6.763], [6.14, 9.698, 8.098], [0.122, 8.522, 5.918], [2.366, 0.777, 14.33], [4.744, 5.787, 8.76], [5.435, 4.437, 6.145], [9.903, 0.354, 9.016], [3.066, 5.842, 12.534], [5.652, 0.36, 5.82], [0.051, 3.935, 6.541], [3.797, 7.059, 11.735], [9.838, 3.474, 7.936], [5.642, 3.158, 11.134], [8.956, 8.503, 7.954], [1.631, 0.118, 10.354], [2.548, 1.094, 15.965], [6.987, 2.54, 10.512], [4.578, 7.365, 8.335], [5.369, 8.294, 6.066], [9.338, 4.465, 5.587], [3.744, 0.481, 13.536], [8.583, 6.984, 5.676], [2.973, 9.179, 6.808], [0.367, 2.396, 10.484], [1.333, 9.26, 6.765], [5.412, 1.902, 7.982], [6.163, 8.256, 11.132], [9.041, 8.372, 6.332], [4.452, 1.915, 13.175], [1.845, 1.586, 6.663], [9.312, 3.422, 13.794], [5.596, 4.886, 7.707], [4.26, 2.936, 11.902], [5.634, 0.524, 8.92], [3.397, 1.702, 6.254], [8.126, 2.567, 11.668], [3.217, 5.222, 8.447], [0.969, 8.95, 8.322], [6.674, 5.241, 5.447], [5.751, 8.029, 23.671], [2.544, 6.478, 16.57], [9.707, 6.29, 24.044], [0.56, 2.814, 20.085], [7.325, 9.608, 18.634], [7.984, 7.802, 14.086], [1.649, 9.786, 24.092], [4.454, 9.778, 24.041], [1.968, 4.531, 22.268], [9.748, 4.542, 22.081], [3.256, 9.75, 20.443], [6.334, 4.878, 18.96], [1.65, 6.281, 24.086], [7.223, 1.032, 22.28], [5.749, 1.03, 23.668], [6.895, 9.783, 24.097], [-0.447, 4.636, 19.978], [9.754, 1.033, 22.084], [3.66, 6.293, 20.246], [9.7, 2.794, 24.035], [1.973, 1.031, 22.276], [0.924, 5.065, 14.926], [4.504, 8.023, 22.083], [7.226, 8.036, 22.287], [1.899, 9.809, 18.651], [7.559, 2.925, 16.713], [5.733, 10.023, 19.82], [4.497, 4.528, 22.075], [1.643, 2.786, 24.086], [3.338, 4.405, 18.438], [4.44, 1.04, 20.031], [3.154, 1.053, 18.575], [1.926, 2.751, 18.582], [9.756, 8.047, 22.092], [3.48, 8.201, 18.393], [7.22, 4.537, 22.274], [3.088, 6.28, 22.558], [6.891, 2.783, 24.086], [8.338, 6.286, 22.571], [0.5, 4.535, 23.664], [2.156, 6.272, 18.554], [4.503, 1.025, 22.08], [8.547, 9.674, 20.426], [4.453, 6.274, 24.036], [4.668, 8.186, 19.981], [5.653, 2.514, 19.468], [-0.519, 7.985, 19.916], [7.562, 6.306, 17.968], [4.448, 2.781, 24.033], [8.223, 1.0, 18.609], [8.721, 8.137, 18.181], [0.506, 8.036, 23.674], [0.5, 1.035, 23.669], [0.898, 7.994, 18.33], [3.089, 9.782, 22.563], [6.896, 6.279, 24.095], [8.333, 2.786, 22.561], [6.317, 7.704, 19.022], [9.705, 9.794, 24.055], [3.084, 2.782, 22.557], [3.293, 2.805, 20.464], [6.731, 3.284, 13.944], [6.182, 6.523, 16.539], [7.444, 3.02, 18.665], [8.561, 2.839, 20.434], [5.746, 4.53, 23.663], [-0.685, 0.989, 19.948], [8.342, 9.786, 22.575], [1.974, 8.034, 22.279], [4.635, 4.382, 19.883], [8.807, 4.536, 18.395], [8.683, 6.326, 20.357], [7.969, 9.387, 12.178], [0.533, 9.744, 20.205], [9.686, 8.253, 15.397], [7.078, 5.628, 14.532], [2.226, 10.108, 16.614], [0.866, 4.603, 18.218], [1.616, 2.338, 16.524], [0.602, 0.958, 18.422], [1.302, 7.667, 14.531], [3.326, 6.076, 14.144], [4.089, 1.531, 16.118], [6.223, 1.378, 15.496], [10.117, 9.327, 13.321], [0.023, 4.165, 11.745], [9.991, 3.885, 16.167], [0.785, 6.284, 20.163], [8.83, 6.048, 16.273], [6.436, 9.822, 16.882], [4.527, 8.301, 16.123], [1.197, 8.539, 12.141]]}, "run_times": ["melt and quench of 2 cells with the learned potential PET-MAD, 64 runs (164 atoms): 1,995 to 6,386 s each on 4 vCPUs (AMD EPYC, Intel Xeon).", "r²SCAN relaxation, 128 runs (164 atoms): 280 to 3,078 s each on 16 vCPUs (AMD EPYC, Intel Xeon).", "HSE06 single point, 4 runs (164 atoms): 790 to 1,304 s each on 16 vCPUs (AMD EPYC, Intel Xeon)."]}